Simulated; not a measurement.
{"formula": "FeP4", "space_group": "P2_1/c", "property": "point defect", "of": {"defect": "O on P's site", "site": ["P", "4e", 0.3455, 0.1072, 0.1465]}, "method": {"name": "r²SCAN supercell at one k-point, searched from several starting structures in PBEsol, corrected for its size, and set against HSE06's band edges", "program": "VASP 6.6.1, with our DFT code for the band edges and the permittivity, our DFT code for the search for higher spins, and pydefect 0.10.1 for the correction", "known_error": "Twenty donors' levels were 0.15 eV from measured ones on average, but the seven deeper than 0.1 eV were 0.4 off and the worst 1.4; formation energies were 0.5 eV off for Schottky and Frenkel pairs, nearly all in halides, and a like calculation of neutral oxygen vacancies was 0.8 eV off."}, "notes": ["O₂ is taken as no richer than at 1000 K and 1 bar, and all else is at 0 K.", "The remaining notes are on the crystal's structure and ground state.", "A real form can lie above another if it is made at high pressure or temperature. DFT can also misrank two forms, as r²SCAN puts rutile above anatase, and hcp Co above bcc.", "r²SCAN puts the magnetic metals Cr, Fe and Co too low in energy beside many of their compounds, so one that has been made can seem unstable, most of all where that element is among its competing phases.", "The gap in r²SCAN is typically 20 to 30% too narrow, by our tests."], "caution": "The crystal's structure or ground state is in some doubt; see the notes after the results.", "values": {"host_band_gap_eV": 2.04, "stable_charges": [1, 0, -1], "transition_levels": [{"charges": "+1/0", "above_valence_band_eV": 1.1, "below_conduction_band_eV": 0.94}, {"charges": "0/-1", "above_valence_band_eV": 1.59, "below_conduction_band_eV": 0.45}], "formation_energy_with_fermi_level_at_valence_band_top_eV": {"+1": 1.16, "0": 2.26, "-1": 3.85}, "formation_energy_with_fermi_level_in_mid_gap_eV": 2.18, "growth_for_these_energies": {"favours_the_defect": "most", "chemical_potentials_from_elements_at_0_K_eV": {"O": -3.01, "P": -0.22}, "in_equilibrium_with": ["solid FeP₂ from the Materials Project", "solid FeP₃O₉ from the Materials Project"]}, "unpaired_electrons": {"+1": 0, "0": 1, "-1": null}, "capture_of_a_carrier": {"charge_before": 0, "captures": "hole", "zero_phonon_line_eV": 1.1, "relaxation_energy_eV": 0.11, "mean_phonon_energy_meV": 40, "huang_rhys_factor": null, "classical_barrier_to_nonradiative_capture_eV": null, "emission_peak_if_radiative_eV": 1.0, "emission_width_at_300_K_eV": 0.19}}, "structure": {"cell": {"a": 4.615, "b": 13.641, "c": 6.997, "beta": 101.57}, "sites": [["Fe", "2a", 0, 0, 0], ["Fe", "4e", 0.1426, 0.1695, 0.3812], ["P", "4e", 0.0725, 0.7249, 0.8644], ["P", "4e", 0.1961, 0.5535, 0.2506], ["P", "4e", 0.2636, 0.6129, 0.6953], ["P", "4e", 0.3455, 0.1072, 0.1465], ["P", "4e", 0.3686, 0.056, 0.5706], ["P", "4e", 0.4927, 0.2195, 0.9686]], "relaxed_in": "r²SCAN", "starting_structure": "a calculated one from the Materials Project"}, "ground_state": {"method": "r²SCAN", "program": "our DFT code", "energy_above_hull_meV_per_atom": 6, "magnetic_order": "none"}, "notes_on_the_results": {"notes": ["Charges from +1 to −1 were calculated, in a supercell of 120 atoms whose images lie 10.4 Å apart. There, at one mean-value k-point, away from Γ, VASP relaxed twelve defect structures with PBEsol, and then, with r²SCAN, the best at each charge that the defect held. A relaxation stops, often at its first step in the second functional, once it is predicted to gain under 4 meV more in the first or 8 meV in the second, and that gain is counted. One that runs out of steps may have up to 50 meV left. The size correction (after Kumagai and Oba) uses a static permittivity of 19 to 21 by axis. Of three sites it is on the one that is lowest at a charge of +1, by 0.57 and 0.73 eV in PBEsol. Its other charges were started only there, and on another site its levels may differ. Of the six sites that P has, only three were calculated.", "Aligned by the mean electrostatic potential, HSE06's valence-band top lies 0.50 eV below r²SCAN's, and its conduction-band bottom 0.32 eV above r²SCAN's, whose gap is 1.22 eV with the supercell's settings. Unless it is said below, a deep level stays put while those edges move, so its depth changes by that edge's shift.", "At a charge of +1, it has 2 P at 1.71 to 1.81 Å, where P had 2 P at 2.17 to 2.22 Å and 2 Fe at 2.22 to 2.25 Å (of which 2 Fe are now 2.49 to 2.74 Å away), and lies 0.5 Å off the site. At a charge of 0, with one unpaired electron and 77% of the atoms' spin on two Fe, it has 2 P at 1.68 to 1.77 Å, where P had 2 P at 2.17 to 2.22 Å and 2 Fe at 2.22 to 2.25 Å (of which 2 Fe are now 2.62 to 2.80 Å away), and lies 0.6 Å off the site. At a charge of −1, with two unpaired electrons and 79% of the atoms' spin on two Fe, it has 2 P at 1.67 to 1.75 Å, where P had 2 P at 2.17 to 2.22 Å and 2 Fe at 2.22 to 2.25 Å (of which 2 Fe are now 2.68 to 2.85 Å away), and lies 0.6 Å off the site.", "Where a closed shell's last filled and first empty orbitals lay close in energy and were at least partly localised, our DFT code relaxed it in r²SCAN both without spin and as a triplet. For the charge of −1, where they lay 0.45 eV apart, the triplet was then relaxed in VASP too, and there it lies 0.06 eV lower than the closed shell, and so takes its place. So the spin at −1 is unsure in r²SCAN. No state with opposed spins and no net moment was sought.", "At a charge of 0 the defect can capture a hole from the valence-band top, which frees 1.10 eV. The atoms then move, by 0.9 amu^½ Å in mass-weighted distance, and give 0.11 eV to phonons, so the emission peaks at 1.00 eV. By the forces that set off that motion, the phonons' mean energy is 40 meV. That makes the band 0.15 eV wide at half its height in the cold, and 0.19 eV at 300 K. The classical barrier to capture and the Huang–Rhys factor are too sensitive to the small forces that were left on the initial structure to be given. Any error in HSE06's gap passes into these energies. Stiff modes rule the phonons' mean energy, so a Huang–Rhys factor made from it would be a lower bound. In our tests in GaN, this method's emission peaks were 0.15 to 0.9 eV too low.", "Each charge's spin was chosen at a k-point that splits degenerate levels, and in PBEsol unless another came close there or a triplet was run as above, so a higher one may be the true one. Only the nearest neighbours are listed, so longer bonds may be left out. HSE06 may make the gap of a non-magnetic compound of Fe far too wide, as it does pyrite's by over 1 eV, so levels may lie nearer one edge or both than is given. The edges' error also passes into the formation energies of charged states, and of those with a shallow or localised carrier.", "The remaining notes are on the crystal's structure and ground state.", "The crystal lies 6 meV per atom above another structure of this formula, a measured one (COD 1539808) in space group C2/c."]}, "run_times": {"this_property": ["Our DFT code, r²SCAN single point (30 atoms, 20 k-points): 12 s on 4 vCPUs (Intel Xeon 6975P-C).", "Our DFT code, HSE06 single point with band energies (30 atoms, 36 k-points, bands at 7 k-points): 5.0 min on 32 vCPUs (AMD EPYC).", "Our DFT code, r²SCAN single point with band energies (30 atoms, 56 k-points, bands at 4 k-points): 18 s on 4 vCPUs (AMD EPYC).", "Our DFT code, r²SCAN DFPT Γ-point phonons, permittivity and Born charges with their ground state (30 atoms, 56 k-points, further k-points of its own for the field's response): 2.9 min on 16 vCPUs (AMD EPYC).", "pydefect, finite-size charge corrections, 16 runs: 2 to 5 s each on 4 vCPUs, summing to 44 s.", "Our DFT code, r²SCAN relaxation of a supercell's atoms, to compare its spins (120 atoms, 1 k-point, 3 steps): 3.1 min on 4 vCPUs (Intel Xeon).", "Our DFT code, r²SCAN relaxation of a supercell's atoms, to compare its spins (120 atoms, 1 k-point, spin-polarised, 5 steps): 3.4 min on 16 vCPUs (Intel Xeon).", "Its runs, timed or not, include those on the perfect crystal, and any on an element, but not those behind its hull of competing phases."]}}